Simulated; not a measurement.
{"material": "amorphous Hf₅₇Ti₄₃ oxide", "family": "amorphous high-κ oxides", "design": {"base": "Hf", "second": "Ti", "second_percent": 43, "third": null, "third_percent": 0, "fourth": null, "fourth_percent": 0, "nitrogen": 0}, "nominal_atomic_percent": {"Hf": 19.0, "O": 66.67, "Ti": 14.33}, "method": "One cell of this glass, which learned potentials quenched from the melt and DFT then relaxed. One cell's values scatter about the glass's. Springs kept the hot anions from pairing. So fast a quench leaves more disorder than a real glass has, and the composition may really crystallise or unmix. VASP then calculated the cells in r²SCAN+rVV10 at one k-point, without spin. A cell counts as relaxed if no force is over 0.15 eV/Å. A learned potential proposes how the ions follow a strain or a field, and directions in which it slides are pinned. That can leave one cell's modulus a fifth too high. The moduli are Voigt's averages, an upper bound. Neighbours are counted within 1.32 times the cation's usual distance to its three nearest anions, and their means are over the cations. The mean bond length averages each kind of bond's median. The formation energy is from the elements' crystals and molecules, whose runs had their own cutoff and k-meshes, with no correction. The electrons' responses are plain r²SCAN's. The spectrum is of independent electrons on a finer mesh, with the empty bands raised by HSE06's shift. Tauc's line is fitted where α is 30,000 to 200,000 per cm, and no gap is given where it ends well below the cells' lowest transitions. The index is at 633 nm, from ε∞ in a finite field, with that spectrum's dispersion.", "check_against_measurements": {"summary": "Against measurements on dense films and bulk glasses of oxides and oxynitrides, this method's mean error, and its root-mean-square error in a change, were: density 1% low and 5% (45 cases); Young's modulus 18% low and 21% (29 cases); index 1% high and 3% (34 cases); dielectric constant κ 3% low and 37% (76 cases); Tauc gap 13% low and 23% (31 cases, and 1 with no value). Over amorphous materials of all sorts, they were 1% high and 2% for 50 bond lengths, and 1% high and 13% for 53 coordination numbers. No formation energy or thermal conductivity was compared.", "properties": {"density": {"bar": "met", "least_change_taken_as_resolved": "12%"}, "Young's modulus": {"bar": "missed, with an error in a change of 21% (23% among films), against a bar of 11% and 64% for predicting no change", "least_change_taken_as_resolved": "26%"}, "refractive index": {"bar": "missed, with an error in a change of 4.1% among films, against a bar of 3.5% and 19% for predicting no change", "least_change_taken_as_resolved": "7%"}, "dielectric constant κ": {"bar": "missed, with an error in a change of 37% (45% among films), against a bar of 15% and 90% for predicting no change", "least_change_taken_as_resolved": "57%"}, "Tauc gap": {"bar": "missed, with an error in a change of 23%, against a bar of 9% and 39% for predicting no change", "least_change_taken_as_resolved": "26%"}, "mean bond length": {"bar": "missed, with an error in a change of 2.7% among films, against a bar of 2% and 22% for predicting no change", "least_change_taken_as_resolved": "4%"}, "mean coordination number": {"bar": "missed, with an error in a change of 13% (15% among films), against a bar of 10% and 69% for predicting no change", "least_change_taken_as_resolved": "17%"}}}, "atoms_in_the_cell": {"Hf": 19, "O": 66, "Ti": 14}, "density_g_per_cm3": 7.29, "youngs_modulus_gpa": 131.264, "mean_coordination": 6.212, "mean_bond_length_angstrom": 2.049, "formation_energy_ev_per_atom": -3.537, "static_dielectric_constant": 26.333, "refractive_index": 2.232, "tauc_gap_ev": 4.194, "bulk_modulus_gpa": 115.989, "shear_modulus_gpa": 50.048, "electronic_dielectric_constant": 4.767, "hse06_gap_between_levels_at_gamma_ev": 4.102, "failures": [], "structure_from_the_learned_potential": {"cubic_cell_side_angstrom": 10.53, "positions_angstrom": {"Hf": [[9.334, 6.773, 4.734], [0.678, 4.986, 1.99], [8.776, 10.137, 3.019], [0.834, 4.258, 9.165], [6.145, 5.861, 2.872], [5.723, 5.271, 8.671], [8.27, 4.712, 0.074], [4.247, 5.703, 5.632], [2.175, 2.462, 6.782], [8.779, 7.735, 0.6], [8.292, 7.743, 7.833], [5.354, 1.142, 8.102], [6.017, 8.723, 5.542], [3.499, 3.122, 3.708], [2.744, 9.923, 5.783], [4.199, 10.421, 2.354], [6.616, 9.969, 0.239], [0.337, 2.022, 4.094], [4.36, 8.178, 8.45]], "O": [[1.744, 8.358, 7.475], [10.067, 6.624, 6.606], [7.916, 7.834, 5.68], [4.1, 6.165, 7.61], [6.134, 5.053, 6.548], [9.662, 0.427, 4.859], [7.774, 5.953, 8.88], [7.685, 8.79, 1.893], [1.343, 4.493, 7.226], [7.631, 6.235, 1.35], [8.336, 2.085, 6.897], [5.444, 7.028, 4.498], [4.127, 8.638, 6.473], [5.135, 9.146, 1.314], [5.41, 2.338, 6.26], [6.265, 4.416, 10.443], [6.61, 3.188, 8.272], [3.844, 4.717, 9.816], [7.05, 10.238, 4.113], [1.301, 9.726, 9.908], [7.948, 2.604, 0.179], [9.804, 0.983, 8.635], [1.909, 6.64, 1.334], [9.906, 3.881, 4.279], [0.27, 0.49, 2.538], [5.255, 6.909, 9.801], [1.69, 4.107, 0.478], [2.932, 1.157, 1.119], [1.108, 0.229, 6.943], [2.392, 9.402, 2.092], [9.741, 8.471, 3.687], [9.47, 3.899, 1.7], [4.178, 3.342, 1.611], [5.004, 9.935, 9.173], [3.283, 3.76, 5.662], [5.906, 1.06, 1.338], [4.588, 6.312, 1.803], [0.056, 8.523, 1.273], [7.235, 2.65, 4.676], [2.977, 7.856, 9.965], [8.857, 1.844, 2.978], [3.519, 0.895, 7.15], [4.426, 9.915, 4.385], [1.328, 6.204, 9.017], [6.284, 7.965, 7.503], [7.931, 5.512, 4.025], [2.372, 6.384, 5.553], [0.477, 6.391, 3.46], [1.606, 3.428, 3.041], [8.605, 0.231, 0.958], [9.45, 3.78, 9.113], [7.108, 0.734, 9.132], [6.156, 0.048, 6.452], [6.771, 3.891, 2.309], [0.283, 2.356, 6.114], [2.287, 1.448, 4.718], [10.059, 8.017, 9.231], [4.824, 1.655, 3.56], [4.716, 2.225, 9.802], [10.065, 5.986, 0.403], [0.457, 1.719, 0.33], [2.147, 2.67, 8.854], [1.647, 8.872, 4.501], [4.815, 4.641, 3.919], [9.362, 9.475, 7.245], [7.663, 8.568, 9.693]], "Ti": [[6.862, 3.377, 6.443], [1.37, 6.397, 7.029], [9.411, 1.848, 1.146], [8.384, 2.041, 8.798], [3.726, 6.29, 0.285], [8.332, 3.636, 3.478], [5.873, 2.874, 0.984], [1.37, 0.17, 1.003], [9.741, 0.806, 6.62], [0.473, 9.494, 8.247], [1.149, 7.609, 10.341], [6.046, 1.108, 4.838], [1.063, 8.185, 2.967], [3.19, 2.897, 10.499]]}}, "structure_relaxed_by_dft": {"cubic_cell_side_angstrom": 10.524, "positions_angstrom": {"Hf": [[9.35, 6.75, 4.727], [0.64, 4.977, 2.04], [8.735, 10.163, 3.013], [0.799, 4.323, 9.187], [6.159, 5.858, 2.873], [5.755, 5.295, 8.601], [8.19, 4.739, 0.076], [4.254, 5.701, 5.599], [2.146, 2.519, 6.793], [8.825, 7.731, 0.563], [8.323, 7.757, 7.821], [5.345, 1.169, 8.106], [6.043, 8.693, 5.566], [3.525, 3.104, 3.706], [2.815, 9.993, 5.837], [4.231, 10.4, 2.353], [6.622, 9.95, 0.211], [0.385, 1.98, 4.074], [4.351, 8.174, 8.446]], "O": [[1.815, 8.387, 7.533], [10.115, 6.651, 6.589], [7.923, 7.78, 5.708], [4.088, 6.139, 7.587], [6.149, 5.048, 6.488], [9.569, 0.487, 4.882], [7.787, 5.943, 8.846], [7.725, 8.809, 1.832], [1.331, 4.499, 7.223], [7.629, 6.259, 1.353], [8.355, 2.143, 6.875], [5.466, 7.031, 4.488], [4.144, 8.626, 6.469], [5.16, 9.122, 1.303], [5.414, 2.326, 6.205], [6.178, 4.458, 10.4], [6.568, 3.203, 8.218], [3.703, 4.699, 9.835], [7.022, 10.182, 4.112], [1.337, 9.745, 9.915], [7.808, 2.644, 0.117], [9.782, 1.031, 8.671], [1.953, 6.404, 1.162], [9.971, 3.924, 4.145], [0.37, 0.065, 2.766], [5.264, 6.891, 9.758], [1.535, 3.944, 0.507], [2.929, 1.074, 1.173], [1.106, 0.279, 6.961], [2.455, 9.298, 2.184], [9.595, 8.505, 3.763], [9.393, 3.926, 1.664], [4.134, 3.339, 1.602], [5.014, 9.935, 9.154], [3.301, 3.768, 5.669], [5.888, 1.055, 1.308], [4.604, 6.341, 1.832], [0.115, 8.47, 1.239], [7.272, 2.603, 4.613], [3.011, 7.862, 10.001], [9.026, 1.819, 2.904], [3.508, 0.952, 7.182], [4.444, 9.961, 4.425], [1.34, 6.229, 8.971], [6.289, 7.93, 7.513], [7.935, 5.473, 4.032], [2.378, 6.381, 5.509], [0.441, 6.536, 3.367], [1.639, 3.42, 3.05], [8.555, 0.285, 0.946], [9.439, 3.742, 9.186], [7.101, 0.75, 9.105], [6.145, 0.038, 6.464], [6.787, 3.891, 2.253], [0.281, 2.391, 6.04], [2.323, 1.445, 4.721], [10.079, 8.023, 9.223], [4.853, 1.652, 3.521], [4.677, 2.238, 9.793], [10.063, 5.948, 0.357], [0.449, 1.594, 0.611], [2.064, 2.676, 8.86], [1.574, 8.925, 4.714], [4.833, 4.629, 3.901], [9.389, 9.493, 7.246], [7.688, 8.576, 9.66]], "Ti": [[6.862, 3.369, 6.373], [1.417, 6.404, 7.01], [9.295, 1.924, 1.051], [8.347, 2.079, 8.758], [3.764, 6.284, 0.305], [8.34, 3.643, 3.431], [5.817, 2.865, 0.929], [1.384, 0.053, 1.068], [9.75, 0.818, 6.624], [0.515, 9.504, 8.267], [1.198, 7.552, 10.353], [6.023, 1.057, 4.832], [0.957, 8.49, 3.133], [3.115, 2.934, 10.489]]}}, "run_times": ["melt and quench on the learned potential PET-MAD-S 1.6 (with VASP's single points, to correct its pressure), 4 runs (99 atoms): 7,879 to 8,243 s each on 4 vCPUs (AMD EPYC).", "r²SCAN+rVV10 relaxation in VASP, 6 runs (99 to 102 atoms): 317 to 4,921 s each on 16 vCPUs (AMD EPYC, Intel Xeon).", "r²SCAN response to a field in VASP, 4 runs (99 to 102 atoms): 1,523 to 2,436 s each on 16 vCPUs (AMD EPYC).", "r²SCAN+rVV10 force constants in VASP, 4 runs (99 to 102 atoms): 743 to 2,047 s each on 16 vCPUs (AMD EPYC).", "r²SCAN+rVV10 elastic constants in VASP, 6 runs (99 to 102 atoms): 1,845 to 4,396 s each on 16 vCPUs (AMD EPYC, Intel Xeon).", "HSE06 levels in VASP, 4 runs (99 to 102 atoms): 198 to 542 s each on 16 vCPUs (AMD EPYC, Intel Xeon).", "r²SCAN optical spectrum in VASP, 4 runs (99 to 102 atoms): 709 to 1,212 s each on 16 vCPUs (AMD EPYC).", "melt and quench on the learned potential PET-MAD-S 1.6, 2 runs (102 atoms): 4,275 to 4,494 s each on 4 vCPUs (Intel Xeon)."]}